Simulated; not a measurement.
{"formula": "CsTlCeCl6", "space_group": "P-31c", "property": "band gap", "method": {"name": "HSE06, without phonons or spin–orbit coupling, but for the values that name the coupling", "program": "dft", "known_error": "In our three tests on gaps that end in an empty f level, HSE06 without spin–orbit coupling lay 0 to 1.1 eV above the measured optical gap."}, "notes": ["The change that spin–orbit coupling makes to the gap is from HSE06 made self-consistent with it.", "In our tests on five halides of Tl or Pb, HSE06's gap with the coupling was 0.4 to 1.0 eV narrower than the measured one."], "values": {"band_gap_eV": 2.63, "gap_type": "direct", "valence_top_at": "M", "conduction_bottom_at": "M", "least_direct_gap_eV": 2.63, "band_gap_with_spin_orbit_eV": 2.49, "least_direct_gap_with_spin_orbit_eV": 2.49}, "structure": {"cell": {"a": 7.885, "c": 12.471}, "sites": [["Cs", "2b", 0, 0, 0], ["Tl", "2c", "1/3", "2/3", 0.25], ["Ce", "2d", "2/3", "1/3", 0.25], ["Cl", "12i", 0.0494, 0.4029, 0.63]], "relaxed_in": "r²SCAN+rVV10", "starting_structure": "a calculated one from the Alexandria database"}, "ground_state": {"method": "r²SCAN+rVV10", "program": "dft", "energy_above_hull_meV_per_atom": 73, "band_gap_eV": 1.5, "band_gap_with_spin_orbit_eV": 1.4, "magnetic_order": "none"}, "run_times": {"this_property": ["HSE06 single point with band energies (18 atoms, 18 k-points, bands at 4 k-points): 3.4 min on 32 vCPUs (Intel Xeon).", "HSE06 single point with band energies (18 atoms, 12 k-points, bands at 1 k-point): 2.2 min on 16 vCPUs (Intel Xeon).", "HSE06+SOC single point with band energies (18 atoms, 12 k-points, bands at 1 k-point): 18 min on 32 vCPUs (Intel Xeon).", "Together these used 12 vCPU-hours."]}}